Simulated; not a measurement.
{"formula": "ZrNi9In2", "space_group": "R-3m", "property": "magnetic ground state among collinear orders", "method": {"name": "r²SCAN", "program": "dft", "known_error": "On metals of V to Ni other than oxides and halides in our tests, it told rightly whether a magnet has a net moment or is an antiferromagnet in 82 of 96, made strong magnets' net moments 14% too large on average, and gave moments to 13 of 22 that have no magnetic order. Its competing phases and elements may have used any of our builds. Put on one zero, their energies agreed within 0.13 meV per atom in nine of ten, but about one magnetic run in fifty ended in another state."}, "notes": ["The moments are spins alone, and a site's is that within a sphere whose radius is about 0.4 of its atom's shortest bond.", "A label such as Ni1 counts that element's sites, in the structure's order.", "Moments that are too large can reverse the polarisation's sign, as they do in iron.", "In our tests r²SCAN made most magnetic metals' net moments too large, a few by over half. A weak moment can be several times too large, and even a large one may not be real."], "caution": "Some of these results are doubtful; see the notes after them.", "values": {"magnetic_order": "ferromagnetic", "kind_of_order_is_decided_in_this_method": true, "net_moment_μB_per_formula_unit": 2.47, "magnetisation_T": 0.19, "site_moments_μB": {"Zr": -0.09, "Ni1": 0.26, "Ni2": 0.35, "Ni3": 0.33}, "spin_polarisation_at_fermi_level_percent": -46, "list_of_orders": [{"order": "parallel spins", "energy_meV_per_magnetic_atom": 0}, {"order": "no moments", "energy_meV_per_magnetic_atom": 13.7}]}, "structure": {"cell": {"a": 4.794, "c": 23.424}, "sites": [["Zr", "3a", 0, 0, 0], ["Ni", "3b", 0, 0, 0.5], ["Ni", "6c", 0, 0, 0.334], ["Ni", "18h", 0.1653, 0.8347, 0.2506], ["In", "6c", 0, 0, 0.1393]], "relaxed_in": "r²SCAN", "starting_structure": "a calculated one from the Alexandria database"}, "ground_state": {"method": "r²SCAN", "program": "dft", "energy_above_hull_meV_per_atom": 49}, "notes_on_the_results": {"notes": ["By their coarse meshes of k-points, the list's energies can be several meV off.", "The polarisation is averaged over about 0.1 eV, and is negative since it favours the minority spin.", "DFT often gives a metal weak moments that the real one lacks, so this one's may not be real.", "This is the lowest state found from seven collinear starts. The list's distances and energies, per Ni, are from rougher runs with fewer k-points, on the structure relaxed from parallel spins. With the two compared states relaxed and with the full k-points, the best other state lies 12.0 meV per Ni higher."]}}